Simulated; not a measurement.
{"material": "amorphous Mg₀.₇Hf₀.₃O₀.₉₅N₀.₂₄ on Si", "family": "amorphous insulators on silicon, germanium and other cubic channels", "design": {"channel": "Si", "host": "Mg", "guest": "Hf", "share": 0.3, "nitrogen": 0.2}, "what": "one cell of amorphous Mg₀.₇Hf₀.₃O₀.₉₅N₀.₂₄", "formula": "Hf17Mg40N14O53", "method": "Quenched from the melt with the learned potential PET-MAD, which also gave the vibrations, and relaxed with its cell in r²SCAN (our DFT code). The gap with vibrations is from one snapshot, so its difference from the gap at rest is noisy. A gap is at Γ. It passes over one filled level for every 20 anions, and up to as many empty ones that are spread over fewer than ten atoms. The optical permittivity is from r²SCAN in VASP.", "check_against_measurements": {"summary": "This method failed its check, against internal photoemission from one group on 12 channels and photoemission from seven groups on silicon. Between channels, a change in the insulator's conduction edge over the channel's valence edge was 0.68 eV off (root mean square), where 0.5 was allowed and predicting no change gives 0.70. A change of insulator was 0.69 eV off for electrons, against 0.64, and 0.87 for holes, against 0.92. Without silica, both were about twice as far off as predicting no change. Against internal photoemission, the conduction edges of insulators other than silica lay 0.5 eV too low on silicon, on average, and 0.5 eV too high on germanium. Barriers for holes were 0.7 eV too high on average, and Al₂O₃'s and HfO₂'s on silicon 0.9 to 2.3 eV too high. Nine of the alloy channels weren't compared, SiGe among them. The channel's gap, which the barrier for electrons subtracts, is unchecked, as are the density, the permittivity and the bonds.", "properties": {}}, "caveats": ["By our own rule, a cell is partly crystallised if its cations' strongest Bragg peak is over half a perfect crystal's. Glassy ones have 0.15 to 0.4 of it, and some lie between.", "The hybrid's gaps of these glasses can miss those of real films by about 2 eV either way. Silica's is 9.9 eV against a measured 8.9 (Afanas'ev and Stesmans, 2000)."], "quench_ps": 14.4, "partly_crystallised": true, "density_g_cm3": 5.794, "optical_permittivity_zz": 3.839, "gap_ev": {"r2scan": 3.407, "hse06": 4.159, "dielectric_dependent_pbe0": 4.976, "dielectric_dependent_pbe0_with_vibrations": 4.766}, "cations": {"Hf": {"anions_around": 6.059, "median_bond_angstrom": 2.115}, "Mg": {"anions_around": 5.125, "median_bond_angstrom": 2.095}}, "largest_force_left_ev_angstrom": 0.042, "structure_from_learned_potential": {"lattice_angstrom": [[11.375, 0.0, 0.0], [0.0, 11.375, 0.0], [0.0, 0.0, 11.375]], "sites_fractional": [["Mg", 0.5273, 0.6129, 0.3403], ["O", 0.545, 0.0552, 0.9761], ["Mg", 0.0931, 0.3887, 0.3312], ["O", 0.0628, 0.1471, 0.9379], ["Mg", 0.9795, 0.5377, 0.79], ["Hf", 0.9739, 0.2748, 0.8463], ["O", 0.6517, 0.5927, 0.4619], ["Mg", 0.195, 0.9027, 0.6785], ["Mg", 0.7626, 0.4663, 0.7802], ["Mg", 0.2796, 0.1357, 0.3012], ["Mg", 0.5392, 0.5938, 0.5882], ["O", 0.4722, 0.1862, 0.7656], ["O", 0.5221, 0.3718, 0.325], ["O", 0.0816, 0.8568, 0.5532], ["Mg", 0.4319, 0.006, 0.1329], ["Mg", 0.0596, 0.3923, 0.5909], ["Mg", 0.2109, 0.4532, 0.911], ["O", 0.3015, 0.2136, 0.9284], ["Hf", 0.8322, 0.3009, 0.2574], ["Mg", 0.8552, 0.2999, 0.5436], ["N", 0.7455, 0.866, 0.8197], ["Mg", 0.6369, 0.9242, 0.6844], ["O", 0.41, 0.5201, 0.4952], ["O", 0.1866, 0.8539, 0.8585], ["O", 0.6215, 0.9701, 0.5047], ["Mg", 0.1782, 0.687, 0.8371], ["O", 0.3253, 0.6307, 0.9629], ["Mg", 0.6593, 0.7877, 0.4791], ["O", 0.5715, 0.7584, 0.6358], ["O", 0.4659, 0.814, 0.1138], ["Mg", 0.4131, 0.8087, 0.6646], ["O", 0.0729, 0.356, 0.9932], ["O", 0.1647, 0.5091, 0.521], ["Mg", 0.8585, 0.0564, 0.6721], ["O", 0.2689, 0.4037, 0.0738], ["O", 0.5562, 0.3344, 0.575], ["O", 0.6878, 0.0905, 0.694], ["N", 0.8086, 0.4425, 0.3688], ["O", 0.3899, 0.5809, 0.2253], ["Hf", 0.2565, 0.2629, 0.7564], ["Mg", 0.3449, 0.7765, 0.2435], ["N", 0.7417, 0.9035, 0.0782], ["N", 0.2403, 0.076, 0.738], ["Mg", 0.7851, 0.5687, 0.233], ["Mg", 0.6627, 0.6954, 0.7864], ["Mg", 0.2705, 0.5514, 0.3781], ["Mg", 0.8748, 0.8259, 0.1705], ["Hf", 0.4021, 0.3271, 0.4628], ["Hf", 0.5145, 0.6327, 0.0762], ["Mg", 0.2358, 0.5845, 0.1037], ["O", 0.7934, 0.1246, 0.9487], ["O", 0.454, 0.9034, 0.8071], ["Mg", 0.6506, 0.149, 0.85], ["O", 0.9894, 0.3529, 0.1968], ["O", 0.6383, 0.6528, 0.2021], ["Hf", 0.8363, 0.5742, 0.501], ["O", 0.515, 0.7908, 0.3628], ["O", 0.8261, 0.6327, 0.8072], ["Mg", 0.7595, 0.0423, 0.3829], ["Hf", 0.0764, 0.6983, 0.272], ["O", 0.5254, 0.449, 0.0681], ["N", 0.3598, 0.4248, 0.7853], ["O", 0.9092, 0.216, 0.6947], ["O", 0.7734, 0.8561, 0.3371], ["Hf", 0.9195, 0.8452, 0.4481], ["Hf", 0.3867, 0.0563, 0.8669], ["O", 0.0514, 0.678, 0.7153], ["Hf", 0.1799, 0.2334, 0.0513], ["Mg", 0.5581, 0.192, 0.2875], ["N", 0.8816, 0.4614, 0.6317], ["O", 0.2813, 0.3597, 0.332], ["O", 0.6549, 0.3291, 0.8628], ["Mg", 0.6528, 0.3944, 0.4343], ["Mg", 0.0078, 0.1271, 0.4256], ["O", 0.9948, 0.9297, 0.0491], ["Mg", 0.0105, 0.0343, 0.1926], ["O", 0.3208, 0.6709, 0.7135], ["Mg", 0.4317, 0.5901, 0.8324], ["Hf", 0.9668, 0.4815, 0.0647], ["N", 0.5509, 0.6968, 0.9205], ["Mg", 0.1596, 0.8769, 0.0374], ["Mg", 0.68, 0.0762, 0.0983], ["O", 0.2834, 0.2822, 0.5835], ["O", 0.6836, 0.2382, 0.1666], ["Mg", 0.6109, 0.8688, 0.9507], ["O", 0.9251, 0.6489, 0.1554], ["Hf", 0.521, 0.3572, 0.75], ["Hf", 0.8926, 0.7795, 0.7334], ["O", 0.2011, 0.7501, 0.1375], ["Hf", 0.4638, 0.9607, 0.4189], ["N", 0.0316, 0.8827, 0.2989], ["Hf", 0.848, 0.9602, 0.9431], ["O", 0.0861, 0.575, 0.9453], ["O", 0.8925, 0.1268, 0.2812], ["O", 0.9612, 0.9516, 0.7794], ["O", 0.1732, 0.0847, 0.4327], ["Mg", 0.6281, 0.8429, 0.2209], ["O", 0.4006, 0.2015, 0.1793], ["O", 0.3304, 0.9558, 0.2862], ["Mg", 0.6711, 0.3588, 0.036], ["O", 0.1489, 0.1346, 0.1883], ["O", 0.5955, 0.5264, 0.7354], ["O", 0.8872, 0.423, 0.9004], ["N", 0.8164, 0.7601, 0.5774], ["Mg", 0.2911, 0.1009, 0.561], ["O", 0.7158, 0.2177, 0.4297], ["O", 0.1351, 0.5323, 0.2379], ["N", 0.4394, 0.149, 0.4382], ["Hf", 0.405, 0.3793, 0.1803], ["O", 0.7987, 0.4388, 0.118], ["O", 0.3094, 0.9748, 0.0095], ["Hf", 0.1916, 0.8991, 0.4136], ["O", 0.5778, 0.0202, 0.2503], ["Mg", 0.1072, 0.0136, 0.8477], ["O", 0.8906, 0.0207, 0.5042], ["N", 0.2224, 0.7256, 0.3824], ["Mg", 0.104, 0.6725, 0.542], ["Mg", 0.6026, 0.1523, 0.5563], ["Mg", 0.2925, 0.5169, 0.6347], ["Mg", 0.3751, 0.8067, 0.9467], ["N", 0.1092, 0.3633, 0.7644], ["O", 0.0078, 0.2952, 0.4554], ["N", 0.9675, 0.663, 0.4162], ["N", 0.3362, 0.919, 0.5424]]}, "structure_after_r2scan": {"lattice_angstrom": [[11.289, -0.306, -0.211], [-0.306, 11.335, 0.205], [-0.211, 0.205, 11.328]], "sites_fractional": [["Mg", 0.5297, 0.6105, 0.3346], ["O", 0.5545, 0.0604, 0.9824], ["Mg", 0.0846, 0.3926, 0.3509], ["O", 0.1187, 0.1574, 0.8913], ["Mg", 0.9931, 0.5287, 0.8009], ["Hf", 0.979, 0.2645, 0.852], ["O", 0.6391, 0.5928, 0.4713], ["Mg", 0.1645, 0.9172, 0.687], ["Mg", 0.7652, 0.4652, 0.7861], ["Mg", 0.2732, 0.141, 0.3042], ["Mg", 0.5194, 0.5977, 0.5917], ["O", 0.5048, 0.1726, 0.7471], ["O", 0.5152, 0.378, 0.3279], ["O", 0.0756, 0.8504, 0.5495], ["Mg", 0.4331, 0.0252, 0.1249], ["Mg", 0.029, 0.3742, 0.5977], ["Mg", 0.2327, 0.4576, 0.9037], ["O", 0.341, 0.2169, 0.9174], ["Hf", 0.8262, 0.305, 0.2804], ["Mg", 0.8264, 0.2609, 0.5734], ["N", 0.7691, 0.8767, 0.8032], ["Mg", 0.6394, 0.9326, 0.683], ["O", 0.3941, 0.5136, 0.4962], ["O", 0.2324, 0.8447, 0.8384], ["O", 0.6163, 0.9747, 0.5086], ["Mg", 0.1993, 0.681, 0.8192], ["O", 0.3341, 0.6284, 0.9629], ["Mg", 0.6524, 0.7845, 0.4843], ["O", 0.5655, 0.7613, 0.6366], ["O", 0.4604, 0.8206, 0.108], ["Mg", 0.4063, 0.8146, 0.6765], ["O", 0.0582, 0.3053, 0.0184], ["O", 0.1428, 0.4913, 0.505], ["Mg", 0.8829, 0.0454, 0.6828], ["O", 0.2637, 0.396, 0.0653], ["O", 0.5487, 0.338, 0.5759], ["O", 0.7215, 0.1213, 0.675], ["N", 0.79, 0.4594, 0.3576], ["O", 0.3782, 0.5795, 0.2275], ["Hf", 0.2404, 0.2529, 0.7634], ["Mg", 0.3461, 0.771, 0.2524], ["N", 0.7502, 0.9228, 0.073], ["N", 0.258, 0.0712, 0.7338], ["Mg", 0.7789, 0.5713, 0.2117], ["Mg", 0.6733, 0.6983, 0.7786], ["Mg", 0.2655, 0.5523, 0.3769], ["Mg", 0.8542, 0.8291, 0.1852], ["Hf", 0.3924, 0.3301, 0.4653], ["Hf", 0.5099, 0.645, 0.0657], ["Mg", 0.2209, 0.5925, 0.0929], ["O", 0.8408, 0.1313, 0.9057], ["O", 0.4961, 0.9247, 0.7907], ["Mg", 0.6718, 0.1576, 0.8384], ["O", 0.9864, 0.3367, 0.2182], ["O", 0.6349, 0.6655, 0.2011], ["Hf", 0.8264, 0.5688, 0.4983], ["O", 0.5041, 0.7903, 0.3601], ["O", 0.837, 0.6308, 0.8094], ["Mg", 0.7484, 0.0413, 0.3963], ["Hf", 0.0576, 0.698, 0.2634], ["O", 0.5239, 0.4595, 0.0751], ["N", 0.3641, 0.4169, 0.7846], ["O", 0.9592, 0.2055, 0.6833], ["O", 0.7607, 0.8597, 0.3392], ["Hf", 0.9143, 0.8428, 0.4451], ["Hf", 0.4017, 0.0563, 0.8498], ["O", 0.0594, 0.6687, 0.7101], ["Hf", 0.2132, 0.2168, 0.0427], ["Mg", 0.5563, 0.2008, 0.2951], ["N", 0.8556, 0.4417, 0.6277], ["O", 0.2695, 0.3591, 0.329], ["O", 0.657, 0.3306, 0.8728], ["Mg", 0.6477, 0.3989, 0.4436], ["Mg", 0.9993, 0.1264, 0.4317], ["O", 0.0216, 0.9576, 0.0327], ["Mg", 0.9862, 0.0531, 0.1868], ["O", 0.328, 0.6521, 0.7029], ["Mg", 0.4435, 0.5898, 0.8276], ["Hf", 0.9834, 0.4499, 0.0737], ["N", 0.5724, 0.6967, 0.918], ["Mg", 0.1691, 0.934, 0.1433], ["Mg", 0.6808, 0.0793, 0.115], ["O", 0.2761, 0.2807, 0.5875], ["O", 0.6783, 0.2417, 0.1712], ["Mg", 0.6061, 0.8779, 0.9391], ["O", 0.9101, 0.6746, 0.1532], ["Hf", 0.5205, 0.3553, 0.7532], ["Hf", 0.9086, 0.773, 0.7277], ["O", 0.2081, 0.7647, 0.1276], ["Hf", 0.4594, 0.9628, 0.4168], ["N", 0.0273, 0.8865, 0.2848], ["Hf", 0.8633, 0.9599, 0.9405], ["O", 0.1006, 0.559, 0.954], ["O", 0.8717, 0.118, 0.2856], ["O", 0.0038, 0.9354, 0.7754], ["O", 0.1646, 0.0827, 0.4317], ["Mg", 0.614, 0.8471, 0.2226], ["O", 0.3846, 0.2088, 0.1724], ["O", 0.3174, 0.9552, 0.2778], ["Mg", 0.6639, 0.3657, 0.0436], ["O", 0.1518, 0.1129, 0.175], ["O", 0.5949, 0.5273, 0.7373], ["O", 0.8986, 0.4111, 0.8994], ["N", 0.8169, 0.7525, 0.575], ["Mg", 0.2937, 0.0995, 0.5603], ["O", 0.7028, 0.2205, 0.4286], ["O", 0.1095, 0.5329, 0.2148], ["N", 0.431, 0.1506, 0.4346], ["Hf", 0.3985, 0.3925, 0.1838], ["O", 0.8097, 0.4371, 0.1146], ["O", 0.2938, 0.9953, 0.0106], ["Hf", 0.1903, 0.8942, 0.4176], ["O", 0.5701, 0.0244, 0.2525], ["Mg", 0.1374, 0.9848, 0.8937], ["O", 0.8894, 0.0114, 0.5112], ["N", 0.2141, 0.7221, 0.3797], ["Mg", 0.1036, 0.6623, 0.5334], ["Mg", 0.586, 0.159, 0.5662], ["Mg", 0.2732, 0.4921, 0.6349], ["Mg", 0.3149, 0.8145, 0.9932], ["N", 0.1137, 0.3831, 0.7682], ["O", 0.9662, 0.2904, 0.4492], ["N", 0.961, 0.665, 0.4115], ["N", 0.3346, 0.9184, 0.5376]]}, "run_times": ["r²SCAN and HSE06 on the channel's crystal in our DFT code (8 atoms): 26 s on 16 vCPUs (Intel Xeon).", "melt, quench and vibrations of the glass with PET-MAD, 6 runs (124 atoms): 1,098 to 3,305 s each on 4 vCPUs (AMD EPYC, Intel Xeon).", "r²SCAN relaxation of the glass in our DFT code, 6 runs (124 atoms): 151 to 532 s each on 16 vCPUs (AMD EPYC, Intel Xeon).", "levels of the glass in our DFT code, once with HSE06 and twice with dielectric-dependent PBE0, 6 runs (124 atoms): 414 to 1,135 s each on 16 vCPUs (AMD EPYC, Intel Xeon).", "melt and quench of the insulator on the channel with PET-MAD, 10 runs (240 atoms): 863 to 1,317 s each on 16 vCPUs (AMD EPYC, Intel Xeon).", "r²SCAN relaxation of the stack in our DFT code, 10 runs (240 atoms): 145 to 435 s each on 16 vCPUs (AMD EPYC, Intel Xeon)."]}